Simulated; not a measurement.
{"formula": "MoCrGaC", "space_group": "P-6m2", "property": "plasma frequency and Fermi velocity", "method": {"name": "r²SCAN", "program": "The DFT code and BoltzTraP2 26.3.1", "known_error": "In our tests on 28 metals, its plasma frequencies missed the measured ones by 13% in the median and were mostly too high, most of all in the magnets Fe and FeSn, at 1.7 and 2.6 times the measured."}, "notes": ["BoltzTraP2 interpolated the bands from 1056 irreducible k-points. The sums over the Fermi surface are at 300 K, without spin–orbit coupling. The plasma frequency is Drude's, unscreened. All electrons are taken to have one mean free path λ, which isn't calculated. Correlations that make electrons heavier are left out.", "These are the figures of the magnetic order that is given, and can change much with that order.", "The remaining notes are on the crystal's structure and ground state.", "r²SCAN puts the magnetic metals Cr, Fe and Co too low in energy beside many of their compounds, so one that has been made can seem unstable, most of all where that element is among its competing phases.", "r²SCAN can give a metal moments that are too large, or that the real one lacks, and can choose the wrong order."], "caution": "The crystal's structure or ground state is in some doubt; see the notes after the results.", "structure": {"cell": {"a": 2.991, "c": 12.916}, "sites": [["Mo", "2g", 0, 0, 0.3347], ["Cr", "2h", "1/3", "2/3", 0.16], ["Ga", "1a", 0, 0, 0], ["Ga", "1d", "1/3", "2/3", 0.5], ["C", "2i", "2/3", "1/3", 0.2382]], "relaxed_in": "r²SCAN", "starting_structure": "a calculated one, made by putting other elements into a structure from the Materials Project or the Crystallography Open Database and relaxing it with the learned potential PET-OMat"}, "values": {"plasma_frequency_eV": 3.05, "rms_fermi_velocity_1e5_m_per_s": 3.5, "resistivity_times_mean_free_path_1e-16_ohm_m2": 20.0, "lowest_plasma_frequency_eV": 1.72, "highest_plasma_frequency_eV": 3.54, "resistivity_times_mean_free_path_along_best_axis_1e-16_ohm_m2": 15.4, "resistivity_times_mean_free_path_along_worst_axis_1e-16_ohm_m2": 50.1, "spin_polarisation_of_current_percent": -21}, "ground_state": {"method": "r²SCAN", "program": "dft", "energy_above_hull_meV_per_atom": 10, "magnetic_order": "ferromagnetic", "kind_of_order_is_decided_in_this_method": false}, "notes_on_the_results": {"notes": ["The plasma frequency is 3.54 eV in the ab plane and 1.72 along c, with a root mean square of 3.05.", "The resistivity times λ is 15.4 × 10⁻¹⁶ Ω m² in the ab plane and 50.1 along c, with a harmonic mean of 20.0.", "The mean plasma frequency is 1.92 eV for the majority spin and 2.37 eV for the minority spin, which add in squares. In these sums the two spins have 0.20 and 0.16 states per eV and atom, with root-mean-square velocities of 2.95 and 4.08 × 10⁵ m/s. With one relaxation time, the current's spin polarisation is 21%, in favour of the minority spin.", "The remaining notes are on the crystal's structure and ground state.", "The magnetic order is undecided, since the lowest states are too close to rank with confidence."]}, "run_times": {"this_property": ["r²SCAN single point with band energies, 8 runs (8 atoms, 1,296 k-points, spin-polarised): from 16 s (bands at 90 k-points) to 27 s (bands at 528 k-points) on 16 vCPUs (AMD EPYC), summing to 3.0 min.", "BoltzTraP2, band interpolation and Boltzmann transport, 4 runs (8 atoms): from 4 s (9 bands, 90 irreducible k-points) to 16 s (10 bands, 1,056 irreducible k-points) on 4 vCPUs (AMD EPYC), summing to 32 s.", "Together these used 50 vCPU-minutes."]}}